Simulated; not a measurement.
{"formula": "Al2SbAs", "space_group": "P-4m2", "property": "a dopant's or impurity's charge states, levels and formation energy", "of": {"defect": "Ti on Al's site"}, "series": ["Guests on Al's site in Al2SbAs (P-4m2)", "Ti on Al's site in different crystals"], "results": {"r²SCAN+rVV10": {"method": {"name": "r²SCAN+rVV10 supercell at one k-point, searched from several starting structures in PBEsol, corrected for its size, and set against HSE06's band edges, with the energies of the states that are stable or nearly so from a larger supercell of 96 atoms at four k-points", "program": "VASP 6.6.1 for the supercells and the alignment of the band edges, and our DFT code for the host's permittivities, gap in HSE06 and competing phases, with our own scripts for the search, the relaxations and the size correction", "known_error": "As it's run here, against 45 measured levels of 3d metals on a site (19 in Si or Ge), this method was 0.21 eV off on average, or 17% of the gap (101% at worst), and mostly too high, where guessing mid-gap is 24% off. Any that it didn't find in the gap (8) count as at its edge. That missed our pass mark, since it often mistook the change from one guest to another. As it's run here, 30 levels of 3d metals were 0.19 eV from measured ones on average, or 22% of their mean depth, and mostly too high. Any that it didn't find in the gap (1) count as at its edge. The tests of the method as it's run here weren't blind: the calculation, and our rules for which values count, were refined after results on those cases had been seen, though nothing was fitted to them. With earlier builds and no larger supercell, a blind test passed our mark on 28 levels of Ti to Cu, nearly all in tetrahedral semiconductors, whose depths were 0.18 eV from measured ones on average (21% of the mean depth), though both in gaps of over 3.5 eV were 0.8 eV too high. Formation energies were checked only for 8 interstitial 3d metals in Si, and were 0.43 eV (16%) from measured ones on average, and mostly too low.", "formation_energies": "They are VASP's, all lowered by 0.03 eV, which is our DFT code's difference from it on single points at a charge of 0, each with its own elements. That is because VASP's PAW files here are lighter."}, "values": {"host_band_gap_in_HSE06_eV": 1.33, "stable_charges": [1, 0, -1], "transition_levels": [{"charges": "+1/0", "above_valence_band_eV": 0.61, "below_conduction_band_eV": 0.73}, {"charges": "0/-1", "above_valence_band_eV": 1.33, "below_conduction_band_eV": 0.0}], "formation_energy_with_fermi_level_at_valence_band_top_eV": {"+1": 1.11, "0": 1.72, "-1": 3.05}, "formation_energy_with_fermi_level_in_mid_gap_eV": 1.72, "growth_for_these_energies": {"favours_the_defect": "most", "chemical_potentials_from_elements_at_0_K_eV": {"Ti": -1.17, "Al": -0.2}, "in_equilibrium_with": ["the phases into which the crystal would decompose, in its place", "solid AlAs from the Materials Project", "solid TiAs from the Materials Project"]}, "unpaired_electrons": {"+1": 0, "0": 1, "-1": 2}, "capture_of_a_carrier": {"check_of_the_relaxation_energy": {"method": "r²SCAN+rVV10 in VASP, on its own structures, corrected for each cell's size", "in_the_first_supercell_at_one_k_point_eV": 0.12, "in_96_atoms_with_four_k_points_eV": 0.12}, "charge_before": 1, "captures": "electron", "zero_phonon_line_eV": 0.73, "relaxation_energy_eV": 0.12, "mean_phonon_energy_meV": 34, "huang_rhys_factor": 3.4, "classical_barrier_to_nonradiative_capture_eV": 0.8, "emission_peak_if_radiative_eV": 0.61, "emission_width_at_300_K_eV": 0.19}}, "bader_charges": {"method": "Bader's partition of r²SCAN+rVV10's density in our DFT code, on VASP's structures and spins, in units of e. They are usually much smaller than formal charges.", "by_the_cell's_charge": {"+1": {"guest": 1.46, "atom_that_it_replaces": 1.99, "nearest_neighbours": [{"element": "Sb", "count": 2, "mean_charge": -1.58, "in_the_perfect_crystal": -1.91}, {"element": "As", "count": 2, "mean_charge": -1.85, "in_the_perfect_crystal": -2.06}]}, "0": {"guest": 1.38, "atom_that_it_replaces": 1.99, "nearest_neighbours": [{"element": "Sb", "count": 2, "mean_charge": -1.72, "in_the_perfect_crystal": -1.91}, {"element": "As", "count": 2, "mean_charge": -1.94, "in_the_perfect_crystal": -2.06}]}, "−1": {"guest": 1.21, "atom_that_it_replaces": 1.99, "nearest_neighbours": [{"element": "Sb", "count": 2, "mean_charge": -1.82, "in_the_perfect_crystal": -1.91}, {"element": "As", "count": 2, "mean_charge": -2.01, "in_the_perfect_crystal": -2.06}]}}}, "second_code": {"method": "Our DFT code repeated the stable states in r²SCAN+rVV10 as single points on VASP's structures and spins, with its own PAW files and its own energies of the elements. It then searched each for a lower electronic state, with the spin free and the atoms held. The structures, the band edges, any change in a larger supercell and any hydrogen-like estimate are taken from the first calculation, so those aren't checked.", "levels_above_valence_band": {"(+1/0)": {"VASP_eV": 0.61, "dft_eV": 0.58, "difference_as_percent_of_the_gap": -1.7}, "(0/−1)": {"VASP_eV": 1.33, "dft_eV": 1.33, "difference_as_percent_of_the_gap": -0.2}}, "formation_energy_from_the_elements_in_mid_gap": {"VASP_eV": 0.78, "dft_eV": 0.75, "difference_as_percent": -3.7}, "search_by_charge": {"+1": "It found no state more than 0.05 eV lower.", "0": "It found no state more than 0.05 eV lower.", "−1": "It found no state more than 0.05 eV lower."}}, "g0w0": {"method": "Our DFT code ran G₀W₀ from r²SCAN, without spin–orbit coupling, on the host's own cell, with a k-mesh of 4×4×3, and on the defect's closed shells, with the supercell's 48 sites and one k-point. A closed shell's quasiparticle gives the level with the atoms held, and our own code corrects that for the cell's size, taking its charge as a point. VASP's energy of the relaxation that follows is added where an electron leaves, and subtracted where one arrives. A level that takes several electrons at once is the mean of its steps. These levels weren't converged in the cell's size or checked against measurements, and a d or f level can depend strongly on the functional from which G₀W₀ starts.", "host's_gap_eV": 1.6, "levels": {"(+1/0)": {"r²SCAN+rVV10's_level_as_percent_of_HSE06's_gap": 46, "G₀W₀'s_level_above_its_valence_band_eV": 0.82, "as_percent_of_its_gap": 51, "steps": [{"from_charge": 1, "to_charge": 0, "G₀W₀'s_level_with_the_atoms_held_eV": 0.9, "r²SCAN+rVV10's_relaxation_energy_eV": 0.12, "change_in_a_larger_supercell_eV": 0.04}]}}}}, "HSE06": {"method": {"name": "HSE06 supercell at one k-point, with the atoms relaxed from where r²SCAN+rVV10 left them after a search in PBEsol, and corrected for its size, with r²SCAN+rVV10's changes of energy in a larger supercell of 96 atoms at four k-points", "program": "Our DFT code, after the semilocal runs in VASP 6.6.1, with our own scripts for the search, the relaxations and the size correction", "known_error": "As it's run here, against 45 measured levels of 3d metals on a site (19 in Si or Ge), this method was 0.18 eV off on average, or 16% of the gap (101% at worst), where guessing mid-gap is 24% off. Any that it didn't find in the gap (7) count as at its edge. That missed our pass mark, since it often mistook the change from one guest to another. As it's run here, 30 levels of 3d metals were 0.18 eV from measured ones on average, or 21% of their mean depth. Any that it didn't find in the gap (5) count as at its edge. The tests of the method as it's run here weren't blind: the calculation, and our rules for which values count, were refined after results on those cases had been seen, though nothing was fitted to them."}, "values": {"host_band_gap_eV": 1.34, "stable_charges": [1, 0, -1], "transition_levels": [{"charges": "+1/0", "above_valence_band_eV": 0.25, "below_conduction_band_eV": 1.1}, {"charges": "0/-1", "above_valence_band_eV": 1.18, "below_conduction_band_eV": 0.16}], "capture_of_a_carrier": {"check_of_the_relaxation_energy": {"method": "r²SCAN+rVV10 in VASP, on its own structures, corrected for each cell's size", "in_the_first_supercell_at_one_k_point_eV": 0.12, "in_96_atoms_with_four_k_points_eV": 0.12}, "charge_before": 1, "captures": "electron", "zero_phonon_line_eV": 1.1, "relaxation_energy_eV": 0.14, "mean_phonon_energy_meV": 33, "huang_rhys_factor": 4.3, "classical_barrier_to_nonradiative_capture_eV": 1.59, "emission_peak_if_radiative_eV": 0.95, "emission_width_at_300_K_eV": 0.22}}}, "DD-RSH-CAM": {"method": {"name": "DD-RSH-CAM supercell at one k-point, with the atoms relaxed from where r²SCAN+rVV10 left them after a search in PBEsol, and corrected for its size, with r²SCAN+rVV10's changes of energy in a larger supercell of 96 atoms at four k-points", "program": "Our DFT code, after the semilocal runs in VASP 6.6.1, with our own scripts for the search, the relaxations and the size correction", "known_error": "As it's run here, against 42 measured levels of 3d metals on a site (19 in Si or Ge), this method was 0.23 eV off on average, or 19% of the gap (89% at worst), where guessing mid-gap is 24% off. Any that it didn't find in the gap (7) count as at its edge. That missed our pass mark, since it often mistook the change from one guest to another. It gave no value for 3 more. As it's run here, 27 levels of 3d metals were 0.44 eV from measured ones on average, or 51% of their mean depth. We count that as a miss. Any that it didn't find in the gap (7) count as at its edge. It gave no value for 3 more, which may be the harder ones. The tests of the method as it's run here weren't blind: the calculation, and our rules for which values count, were refined after results on those cases had been seen, though nothing was fitted to them."}, "values": {"host_band_gap_eV": 1.42, "stable_charges": [1, 0, -1], "transition_levels": [{"charges": "+1/0", "above_valence_band_eV": 0.05, "below_conduction_band_eV": 1.37}, {"charges": "0/-1", "above_valence_band_eV": 1.09, "below_conduction_band_eV": 0.34}], "capture_of_a_carrier": {"check_of_the_relaxation_energy": {"method": "r²SCAN+rVV10 in VASP, on its own structures, corrected for each cell's size", "in_the_first_supercell_at_one_k_point_eV": 0.11, "in_96_atoms_with_four_k_points_eV": 0.1}, "charge_before": -1, "captures": "hole", "zero_phonon_line_eV": 1.09, "relaxation_energy_eV": 0.14, "mean_phonon_energy_meV": 31, "huang_rhys_factor": 4.6, "classical_barrier_to_nonradiative_capture_eV": 1.57, "emission_peak_if_radiative_eV": 0.94, "emission_width_at_300_K_eV": 0.21}}}}, "agreement": "The functionals r²SCAN+rVV10, HSE06 and DD-RSH-CAM agree that this defect can turn positive (a donor level) or negative (an acceptor level), and that it is stable at a charge of +1, 0 and −1. A level counts here however deep it is, and needn't dope the crystal. Of the levels that can be compared, (+1/0) differs most: r²SCAN+rVV10, HSE06 and DD-RSH-CAM put it 46%, 19% and 4% of the way up their gaps, and differ by 42% of the gap. These results aren't independent: the hybrids start from r²SCAN+rVV10's structures and spins, or from each other's, and try no other charge, and r²SCAN+rVV10 takes HSE06's band edges.", "formation_energy_from_the_elements_in_mid_gap": {"about": "The guest comes from its element at 0 K, and any atom that it replaces returns to its own, so no compound limits their chemical potentials. The Fermi level is in the middle of HSE06's gap, and each method has its own lowest charge there. The elements have r²SCAN's structures and magnetic orders in each method, but for weak moments and moves worth under 0.05 eV, and any change that r²SCAN found in a larger supercell is added in each. Unless it's noted otherwise, the r²SCAN and rev-vdW-DF2 values are VASP's, shifted by our DFT code's difference from it on single points in r²SCAN. The HSE06 value comes from the same code and supercells as its levels, with no dispersion forces. The rev-vdW-DF2 value comes from single points in VASP on r²SCAN's structures and spins, at each charge within 0.5 eV of the lowest in r²SCAN. HSE06's and rev-vdW-DF2's formation energies haven't been checked against measurements. The charge in mid-gap is 0 in r²SCAN+rVV10, 0 in HSE06, +1 in rev-vdW-DF2. HSE06's value rests on elemental Ti, and a hybrid is poorly suited to a metal with partly filled d bands.", "r²SCAN+rVV10": {"program": "VASP, shifted towards our DFT code", "charge": 0, "energy_eV": 0.75}, "HSE06": {"program": "our DFT code", "charge": 0, "energy_eV": 0.58, "by_charge_with_fermi_level_at_valence_band_top_eV": {"+1": 0.34, "0": 0.58, "−1": 1.76}}, "rev-vdW-DF2": {"program": "VASP, shifted towards our DFT code", "charge": 1, "energy_eV": 0.94}, "agreement": {"on_the_sign": "they agree", "spread_eV": 0.36, "spread_as_percent_of_the_mean_size": 48}}, "explaining_quantities": {"about": "These are for the first supercell, and the charges that came out stable, except those whose energy is only an estimate. Each functional relaxes from the last one's structure, and stops once it's predicted to gain under 8 meV more (16 in r²SCAN, after its first step), so distances may be a few hundredths of an Å off its own minimum, or still the last one's. One k-point can split bonds that should be equal, by as much as 6% for a soft centre in a narrow gap, and so a splitting of that size doesn't show a real distortion. A guest's move off its site may be false too. Orbitals are Kohn–Sham ones at the supercell's one k-point, which misses the band edges, and count from that functional's own valence-band top with no correction for the cell's charge, so they aren't transition levels. The nearest atoms needn't all be bonded.", "host_band_edges_on_r²SCAN+rVV10's_structure_with_the_mean_potentials_aligned": {"r²SCAN+rVV10": {"valence_band_top_eV": 0.0, "conduction_band_bottom_eV": 1.02}, "HSE06": {"valence_band_top_eV": -0.25, "conduction_band_bottom_eV": 1.08}}, "host_static_permittivity_in_r²SCAN_principal_values": [11.1, 11.1, 11.2], "r²SCAN+rVV10": {"moments_and_shares": "within VASP's atomic spheres", "nearest_atoms_of_the_replaced_atom_Å": {"As": [2.49, 2.5], "Sb": [2.63, 2.63]}, "by_charge": {"+1": {"nearest_atoms_Å": {"As": [2.5, 2.51], "Sb": [2.67, 2.67]}, "guest_off_its_site_Å": 0.13, "largest_move_of_a_host_atom_Å": 0.09, "the_cell's_moment_μB": 0, "highest_filled_orbital": {"eV": -0.37, "percent_on_the_guest": 3}, "lowest_empty_orbital": {"eV": 0.69, "percent_on_the_guest": 87}}, "0": {"nearest_atoms_Å": {"As": [2.53, 2.54], "Sb": [2.71, 2.72]}, "guest_off_its_site_Å": 0.23, "largest_move_of_a_host_atom_Å": 0.16, "the_cell's_moment_μB": 1, "moment_on_the_guest_μB": 0.89, "highest_filled_orbital": {"eV": 0.31, "percent_on_the_guest": 88}, "lowest_empty_orbital": {"eV": 1.09, "percent_on_the_guest": 88}}, "-1": {"nearest_atoms_Å": {"As": [2.57, 2.59], "Sb": [2.72, 2.72]}, "guest_off_its_site_Å": 0.14, "largest_move_of_a_host_atom_Å": 0.16, "the_cell's_moment_μB": 2, "moment_on_the_guest_μB": 1.5, "highest_filled_orbital": {"eV": 1.01, "percent_on_the_guest": 89}, "lowest_empty_orbital": {"eV": 1.52, "percent_on_the_guest": 18}}}}, "HSE06": {"moments_and_shares": "Hirshfeld's and Voronoi's, in our DFT code", "nearest_atoms_of_the_replaced_atom_Å": {"As": [2.5, 2.5], "Sb": [2.62, 2.62]}, "by_charge": {"+1": {"nearest_atoms_Å": {"As": [2.49, 2.5], "Sb": [2.66, 2.66]}, "guest_off_its_site_Å": 0.14, "largest_move_of_a_host_atom_Å": 0.08, "the_cell's_moment_μB": 0, "highest_filled_orbital": {"eV": -0.41, "percent_on_the_guest": 1}, "lowest_empty_orbital": {"eV": 1.29, "percent_on_the_guest": 62}}, "0": {"nearest_atoms_Å": {"As": [2.54, 2.55], "Sb": [2.71, 2.71]}, "guest_off_its_site_Å": 0.2, "largest_move_of_a_host_atom_Å": 0.16, "the_cell's_moment_μB": 1, "moment_on_the_guest_μB": 0.97, "highest_filled_orbital": {"eV": -0.36, "percent_on_the_guest": 4}, "lowest_empty_orbital": {"eV": 1.71, "percent_on_the_guest": 28}}, "-1": {"nearest_atoms_Å": {"As": [2.59, 2.6], "Sb": [2.73, 2.73]}, "guest_off_its_site_Å": 0.14, "largest_move_of_a_host_atom_Å": 0.17, "the_cell's_moment_μB": 2, "moment_on_the_guest_μB": 1.68, "highest_filled_orbital": {"eV": 0.49, "percent_on_the_guest": 72}, "lowest_empty_orbital": {"eV": 1.87, "percent_on_the_guest": 4}}}}, "DD-RSH-CAM": {"moments_and_shares": "Hirshfeld's and Voronoi's, in our DFT code", "nearest_atoms_of_the_replaced_atom_Å": {"As": [2.5, 2.5], "Sb": [2.62, 2.62]}, "by_charge": {"+1": {"nearest_atoms_Å": {"As": [2.49, 2.5], "Sb": [2.66, 2.66]}, "guest_off_its_site_Å": 0.14, "largest_move_of_a_host_atom_Å": 0.08, "the_cell's_moment_μB": 0, "highest_filled_orbital": {"eV": -0.41, "percent_on_the_guest": 1}, "lowest_empty_orbital": {"eV": 1.52, "percent_on_the_guest": 49}}, "0": {"nearest_atoms_Å": {"As": [2.55, 2.55], "Sb": [2.73, 2.73]}, "guest_off_its_site_Å": 0.21, "largest_move_of_a_host_atom_Å": 0.17, "the_cell's_moment_μB": 1, "moment_on_the_guest_μB": 1.0, "highest_filled_orbital": {"eV": -0.35, "percent_on_the_guest": 4}, "lowest_empty_orbital": {"eV": 1.79, "percent_on_the_guest": 23}}, "-1": {"nearest_atoms_Å": {"As": [2.61, 2.62], "Sb": [2.76, 2.76]}, "guest_off_its_site_Å": 0.14, "largest_move_of_a_host_atom_Å": 0.19, "the_cell's_moment_μB": 2, "moment_on_the_guest_μB": 1.74, "highest_filled_orbital": {"eV": -0.02, "percent_on_the_guest": 53}, "lowest_empty_orbital": {"eV": 1.94, "percent_on_the_guest": 3}}}}}, "structure": {"host": {"relaxed_in": "r²SCAN+rVV10", "relaxed_by": "our DFT code", "cell": {"a": 4.179, "c": 5.918}, "sites": [["Al", "2g", 0, 0.5, 0.2691], ["Sb", "1a", 0, 0, 0], ["As", "1c", 0.5, 0.5, 0.5]], "starting_structure": "an ordered model of a disordered alloy, made by putting other elements into a structure from the Materials Project or the Crystallography Open Database and relaxing it with the learned potential PET-OMat"}, "defect_in_r²SCAN+rVV10": {"supercell_vectors_Å": [[-4.179, -8.358, -5.918], [4.179, -8.358, 5.918], [-8.358, 4.179, 5.918]], "the_16_nearest_atoms_from_the_guest_by_charge_Å": {"+1": [["As", -2.18, -0.01, 1.24], ["As", 2.18, 0.0, 1.25], ["Sb", 0.01, -2.04, -1.72], ["Sb", 0.01, 2.04, -1.72], ["Al", -2.1, 2.1, 2.6], ["Al", -2.11, -2.12, 2.61], ["Al", 2.1, 2.11, 2.62], ["Al", 2.1, -2.11, 2.62], ["Al", 0.0, 4.16, -0.09], ["Al", 0.01, -4.16, -0.09], ["Al", 4.25, 0.0, -0.15], ["Al", -4.26, -0.01, -0.15], ["Al", -2.12, 2.07, -3.33], ["Al", -2.12, -2.08, -3.33], ["Al", 2.12, 2.07, -3.34], ["Al", 2.12, -2.08, -3.34]], "0": [["As", -2.25, -0.02, 1.16], ["As", 2.25, 0.0, 1.18], ["Sb", 0.0, -2.04, -1.79], ["Sb", 0.02, 2.04, -1.8], ["Al", -2.12, 2.09, 2.49], ["Al", -2.12, -2.12, 2.5], ["Al", 2.12, 2.1, 2.52], ["Al", 2.13, -2.11, 2.52], ["Al", 0.0, 4.15, -0.23], ["Al", 0.03, -4.16, -0.23], ["Al", 4.27, 0.0, -0.24], ["Al", -4.28, -0.01, -0.25], ["Al", -2.07, 2.08, -3.41], ["Al", -2.08, -2.09, -3.42], ["Al", 2.07, -2.08, -3.42], ["Al", 2.09, 2.08, -3.43]], "-1": [["As", -2.24, -0.01, 1.27], ["As", 2.23, -0.01, 1.3], ["Sb", 0.01, -2.09, -1.75], ["Sb", 0.02, 2.08, -1.76], ["Al", -2.14, 2.07, 2.59], ["Al", -2.13, -2.1, 2.59], ["Al", 2.15, 2.08, 2.61], ["Al", 2.16, -2.09, 2.61], ["Al", 0.01, 4.14, -0.15], ["Al", 0.04, -4.15, -0.15], ["Al", 4.23, 0.01, -0.11], ["Al", -4.24, -0.02, -0.14], ["Al", -2.06, 2.09, -3.33], ["Al", -2.07, -2.12, -3.33], ["Al", 2.08, -2.1, -3.34], ["Al", 2.09, 2.09, -3.34]]}}}, "notes": {"on all the methods": ["Charges from +1 to −1 were calculated, in a supercell of 48 atoms whose images lie 11.1 Å apart. There, at one mean-value k-point, away from Γ, VASP relaxed 24 defect structures with PBEsol, and then, with r²SCAN+rVV10, the best at each charge that the defect held. A relaxation stops, often at its first step in the second functional, once it is predicted to gain under 4 meV more in the first or 8 meV in the second (16 after its first step), and that gain is counted. One that runs out of steps may have up to 50 meV left. The size correction (after Kumagai and Oba) uses a static permittivity of 11.1 to 11.2 by axis. Of the structures in PBEsol, 12 began from random distortions, at charges of +1, 0 and −1. Where PBEsol left other forms near the best there, the lowest few were relaxed in r²SCAN+rVV10 too. That stage found no clearly lower state that is counted.", "Only the nearest neighbours are listed, so longer bonds may be left out.", "Every value leaves out spin–orbit coupling, which in r²SCAN+rVV10 narrows the host's gap by 0.17 eV (17%).", "The host was relaxed with its symmetry kept. On a coarser k-mesh that both codes took, VASP's gap with the supercell's PAW files differs from our DFT code's in HSE06 by +0.025 eV (+1.9%), and in DD-RSH-CAM by +0.101 eV (+7.2%). The conduction-band bottom is set by our DFT code's gap, so depths below it from VASP's cells would change by as much against VASP's own.", "DD-RSH-CAM's share of exact exchange comes from the electronic permittivity in r²SCAN, and wasn't made self-consistent. Fitted to the screening in the random-phase approximation on r²SCAN's bands, its inverse range is 1.17 Å⁻¹.", "The search can still miss a lower structure. In 91 settled defects of a random sample, twelve further random starting structures at each charge that they held lowered the least energy at some Fermi level by over 0.1 eV in 11, in r²SCAN's first supercell. The median of those falls was 0.4 eV (17% of the gap), and the largest 1.9 eV. Counting unstable charges too, 27 of 424 states fell by over 0.1 eV. This record's values include no such further random structures.", "To scale any error here, 0.1 eV is 7.5% of this crystal's gap in HSE06. The tests and other runs of ours that the methods' notes cite mostly used earlier builds of the programs."], "on r²SCAN+rVV10": ["Aligned by the mean electrostatic potential, HSE06's valence-band top lies 0.25 eV below r²SCAN+rVV10's, and its conduction-band bottom 0.06 eV above r²SCAN+rVV10's, whose gap is 1.02 eV with the supercell's settings. Unless it is said below, a deep level stays put while those edges move, so its depth changes by that edge's shift.", "With r²SCAN+rVV10, VASP also relaxed the states that are stable or nearly so in a larger supercell, of 96 atoms whose images lie 14.5 Å apart, and corrected them likewise. That changed their energies by 0.00 eV at +1, +0.04 eV at 0, +0.07 eV at 0 with the electron trapped and +0.02 eV at −1. In that cell they and the perfect crystal were last relaxed with four k-points in place of one, which by itself changed their energies by up to 0.05 eV, except that a state with a trapped or a widely spread carrier kept one, and takes that change from a state without it. The results include those changes, while the structures and the relaxation that follows a capture are the first cell's. Any other charge takes the change of the nearest one that was repeated without a trapped carrier. Counting from the valence-band top, the first cell alone gave (+1/0) at 0.57 eV.", "At a charge of +1, it has 2 As at 2.51 Å and 2 Sb at 2.67 Å, where Al had 2 As at 2.50 Å and 2 Sb at 2.63 Å. At a charge of 0, with one unpaired electron and 88% of the atoms' spin on one Ti, it has 2 As at 2.54 Å and 2 Sb at 2.72 Å, where Al had 2 As at 2.50 Å and 2 Sb at 2.63 Å. At a charge of −1, with two unpaired electrons and 90% of the atoms' spin on one Ti, it has 2 As at 2.58 Å and 2 Sb at 2.72 Å, where Al had 2 As at 2.50 Å and 2 Sb at 2.63 Å.", "These energies put the crystal 37 meV per atom above its competing phases of other formulas, so it is taken as level with them, which narrows the chemical potentials' range or fixes them.", "At a charge of +1 the defect can capture an electron from the conduction-band bottom, which frees 0.73 eV. The atoms then move, by 1.6 amu^½ Å in mass-weighted distance, and give 0.12 eV to phonons, so the emission peaks at 0.61 eV. Of that relaxation, 0.03 eV is the correction for the cell's size, mostly for the ions' polarisation beyond it. The motion and its forces are only those within the cell. By the forces that set off that motion, the phonons' mean energy is 34 meV, and so the Huang–Rhys factor is 3.4. That makes the band 0.15 eV wide at half its height in the cold, and 0.19 eV at 300 K. The two states' parabolas cross 0.80 eV up, which is the classical barrier to capture without light. Any error in HSE06's gap passes into these energies. Stiff modes rule the phonons' mean energy, so the Huang–Rhys factor is a lower bound. This isn't the light of a transition within Ti's own d or f shells, which wasn't calculated. In our tests of an earlier version of this method in GaN, emission peaks were 0.15 to 0.9 eV too low, or 4 to 26% of its gap.", "Where Ti has a partly filled d or f shell, its levels are less sure, since r²SCAN misplaces such a shell.", "The level (0/−1) lies inside r²SCAN's own conduction band, and would leave the gap if it moved with that edge to HSE06's. The level (0/−1) lies so near the conduction-band bottom that the charge −1 may not be stable.", "The chemical potentials rest on energies at 0 K in r²SCAN+rVV10, by our DFT code, of the elements, the host and any competing phases, each relaxed within its symmetry and searched for lower magnetic states in small cells. Those phases were picked from lists of known and predicted crystals by earlier calculations and learned potentials' estimates, so one may have been missed. Unmeasured cells that seem to be only the host with a little of the guest weren't counted.", "The formation energy depends only on the difference between the two chemical potentials, and other pairs may give the same."], "on HSE06": ["Our DFT code then relaxed the perfect cell and four of the defect's structures in HSE06, on the same lattice but without dispersion forces. The perfect cell's atoms moved by up to 0.01 Å, which gained 0.01 eV, and the defect's structures were given the same moves beforehand. The valence-band top and the gap of 1.34 eV are HSE06's by our DFT code for the crystal's own cell, whose atoms were relaxed likewise, but on a k-mesh and with its symmetry kept. That widened the gap by 0.01 eV.", "At each structure's end our DFT code searched for a lower electronic state, with the net spin free. The atoms were held in that search, so it can miss a state that is lower only once they have moved. For the states that count it found none more than 0.03 eV lower.", "With r²SCAN+rVV10, VASP also relaxed the states that are stable or nearly so in a larger supercell, of 96 atoms whose images lie 14.5 Å apart, and corrected them likewise. That changed their energies by 0.00 eV at +1, +0.04 eV at 0 and +0.02 eV at −1. In that cell they and the perfect crystal were last relaxed with four k-points in place of one, which by itself changed their energies by up to 0.05 eV, except that a state with a trapped or a widely spread carrier kept one, and takes that change from a state without it. HSE06 wasn't run in that cell, and its energies at those charges are given the same changes. Any other charge takes the change of the nearest one that was repeated without a trapped carrier. Where its own electron is spread and not trapped, that state takes the change of the one without it.", "As the Fermi level rises through the gap, the defect's charge goes from +1 to 0, then −1. (+1/0) lies 0.25 eV above the valence-band top and 1.10 eV below the conduction-band bottom. (0/−1) lies 1.18 eV above the valence-band top and 0.16 eV below the conduction-band bottom.", "Counting from the valence-band top, the study from r²SCAN+rVV10's energies, in HSE06's gap of 1.33 eV on r²SCAN's structure, has (+1/0) at 0.61 eV; (0/−1) at 1.33 eV.", "At a charge of +1, it has 2 As at 2.50 Å and 2 Sb at 2.66 Å, where Al had 2 As at 2.50 Å and 2 Sb at 2.62 Å. At a charge of 0, with one unpaired electron and 93% of the atoms' spin on one Ti, it has 2 As at 2.54 Å and 2 Sb at 2.71 Å, where Al had 2 As at 2.50 Å and 2 Sb at 2.62 Å. At a charge of −1, with two unpaired electrons and 84% of the atoms' spin on one Ti, it has 2 As at 2.60 Å and 2 Sb at 2.73 Å, where Al had 2 As at 2.50 Å and 2 Sb at 2.62 Å.", "The defect's own relaxation in HSE06 gained 0.01 eV at +1, 0.03 eV at 0 and 0.01 eV at −1.", "At a charge of +1 the defect can capture an electron from the conduction-band bottom, which frees 1.10 eV. The atoms then move, by 1.6 amu^½ Å in mass-weighted distance, and give 0.14 eV to phonons, so the emission peaks at 0.95 eV. Of that relaxation, 0.03 eV is the correction for the cell's size, mostly for the ions' polarisation beyond it. The motion and its forces are only those within the cell. By the forces that set off that motion, the phonons' mean energy is 33 meV, and so the Huang–Rhys factor is 4.3. That makes the band 0.16 eV wide at half its height in the cold, and 0.22 eV at 300 K. The two states' parabolas cross 1.6 eV up, which is the classical barrier to capture without light. Any error in HSE06's gap passes into these energies. Stiff modes rule the phonons' mean energy, so the Huang–Rhys factor is a lower bound. This isn't the light of a transition within Ti's own d or f shells, which wasn't calculated. This hybrid's light, as it's calculated here, wasn't checked against measurement.", "Where Ti has a partly filled d or f shell, its levels are less sure, since its starting structures and spins come from semilocal functionals, and a hybrid too can misplace such a shell."], "on DD-RSH-CAM": ["Our DFT code then relaxed the perfect cell and four of the defect's structures in DD-RSH-CAM, on the same lattice but without dispersion forces. The perfect cell's atoms moved by up to 0.01 Å, which gained 0.00 eV, and the defect's structures were given the same moves beforehand. The valence-band top and the gap of 1.42 eV are DD-RSH-CAM's by our DFT code for the crystal's own cell, whose atoms were relaxed likewise, but on a k-mesh and with its symmetry kept. That widened the gap by 0.01 eV. DD-RSH-CAM's share of exact exchange falls from 100% at short range to 11% at long range, which is the inverse of the crystal's electronic permittivity, and is half way between at 0.4 Å.", "At each structure's end our DFT code searched for a lower electronic state, with the net spin free. The atoms were held in that search, so it can miss a state that is lower only once they have moved. For the states that count it found none more than 0.03 eV lower.", "With r²SCAN+rVV10, VASP also relaxed the states that are stable or nearly so in a larger supercell, of 96 atoms whose images lie 14.5 Å apart, and corrected them likewise. That changed their energies by 0.00 eV at +1, +0.04 eV at 0 and +0.02 eV at −1. In that cell they and the perfect crystal were last relaxed with four k-points in place of one, which by itself changed their energies by up to 0.05 eV, except that a state with a trapped or a widely spread carrier kept one, and takes that change from a state without it. DD-RSH-CAM wasn't run in that cell, and its energies at those charges are given the same changes. Any other charge takes the change of the nearest one that was repeated without a trapped carrier. Where its own electron is spread and not trapped, that state takes the change of the one without it.", "As the Fermi level rises through the gap, the defect's charge goes from +1 to 0, then −1. (+1/0) lies 0.05 eV above the valence-band top and 1.37 eV below the conduction-band bottom. (0/−1) lies 1.09 eV above the valence-band top and 0.34 eV below the conduction-band bottom.", "Counting from the valence-band top, the study from r²SCAN+rVV10's energies, in HSE06's gap of 1.3 eV, has (+1/0) at 0.61 eV; (0/−1) at 1.33 eV. That puts (+1/0) 0.73 eV and (0/−1) 0.00 eV below HSE06's conduction-band bottom.", "At a charge of +1, it has 2 As at 2.50 Å and 2 Sb at 2.66 Å, where Al had 2 As at 2.50 Å and 2 Sb at 2.62 Å. At a charge of 0, with one unpaired electron and 94% of the atoms' spin on one Ti, it has 2 As at 2.55 Å and 2 Sb at 2.73 Å, where Al had 2 As at 2.50 Å and 2 Sb at 2.62 Å. At a charge of −1, with two unpaired electrons and 87% of the atoms' spin on one Ti, it has 2 As at 2.61 Å and 2 Sb at 2.76 Å, where Al had 2 As at 2.50 Å and 2 Sb at 2.62 Å.", "The defect's own relaxation in DD-RSH-CAM gained 0.01 eV at +1, 0.04 eV at 0 and 0.02 eV at −1.", "At a charge of −1 the defect can capture a hole from the valence-band top, which frees 1.09 eV. The atoms then move, by 1.9 amu^½ Å in mass-weighted distance, and give 0.14 eV to phonons, so the emission peaks at 0.94 eV. Of that relaxation, 0.03 eV is the correction for the cell's size, mostly for the ions' polarisation beyond it. The motion and its forces are only those within the cell. By the forces that set off that motion, the phonons' mean energy is 31 meV, and so the Huang–Rhys factor is 4.6. That makes the band 0.16 eV wide at half its height in the cold, and 0.21 eV at 300 K. The two states' parabolas cross 1.6 eV up, which is the classical barrier to capture without light. Any error in DD-RSH-CAM's gap passes into these energies. Stiff modes rule the phonons' mean energy, so the Huang–Rhys factor is a lower bound. This isn't the light of a transition within Ti's own d or f shells, which wasn't calculated. This hybrid's light, as it's calculated here, wasn't checked against measurement.", "Where Ti has a partly filled d or f shell, its levels are less sure, since its starting structures and spins come from semilocal functionals, and a hybrid too can misplace such a shell.", "The level (+1/0) lies so near the valence-band top that the charge +1 may not be stable."]}, "run_times": ["HSE06 single point, with a search for lower states, in our DFT code, 2 runs (48 atoms): 367 to 415 s each on 8 vCPUs (AMD EPYC, Intel Xeon).", "HSE06 relaxation, with a search for lower states, in our DFT code, 5 runs (48 atoms): 83 to 1,435 s each on 8 vCPUs (AMD EPYC, Intel Xeon).", "HSE06 band edges of the host in our DFT code, 2 runs (4 atoms): 7 to 8 s each on 16 vCPUs (AMD EPYC).", "HSE06 relaxation of the host's own cell in our DFT code (4 atoms): 9 s on 8 vCPUs (AMD EPYC).", "DD-RSH-CAM single point, with a search for lower states, in our DFT code, 2 runs (48 atoms): 157 to 916 s each on 8 vCPUs (AMD EPYC, Intel Xeon).", "DD-RSH-CAM relaxation, with a search for lower states, in our DFT code, 5 runs (48 atoms): 157 to 1,987 s each on 8 vCPUs (AMD EPYC, Intel Xeon).", "DD-RSH-CAM band edges of the host in our DFT code, 2 runs (4 atoms): 8 to 14 s each on 16 vCPUs (AMD EPYC, Intel Xeon).", "DD-RSH-CAM relaxation of the host's own cell in our DFT code (4 atoms): 16 s on 8 vCPUs (Intel Xeon).", "HSE06 single point of a reference in our DFT code, 2 runs (1 to 2 atoms): 9 to 21 s each on 8 vCPUs (AMD EPYC).", "r²SCAN+rVV10 single point, with a search for lower states, in our DFT code, 4 runs (48 atoms): 30 to 100 s each on 8 vCPUs (AMD EPYC, Intel Xeon).", "r²SCAN+rVV10 single point of a reference in our DFT code, 2 runs (1 to 2 atoms): 4 to 9 s each on 8 vCPUs (AMD EPYC).", "G₀W₀ of the host in our DFT code (4 atoms): 9 s on 16 vCPUs (AMD EPYC).", "G₀W₀ of a doped supercell in our DFT code (48 atoms): 142 s on 16 vCPUs (Intel Xeon)."]}